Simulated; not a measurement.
{"material": "amorphous SiO₂/largely crystalline HfO₂ with an oxide layer of 75% Sr and 25% Lu", "family": "dipole layers between amorphous silica and largely crystalline hafnia", "design": {"dopant": "Sr", "codopant": "Lu", "share": 25}, "added_cations_1e14_per_cm2": {"Lu": 1.81, "Sr": 5.44}, "method": "Learned potentials made this structure. NEP89 quenched the two films, and PET-MAD relaxed them, and then, with every mass set to 25 u, melted the middle of the stack at 5000 K, held it at 3200 K for 4.5 ps, cooled it to 1400 K in 9 ps and then to 100 K, and relaxed it. r²SCAN at 500 eV (PAW, Γ point, dipole correction) then relaxed it for up to 12 steps, towards 0.12 eV/Å. Atoms tagged 0 stayed where the potentials put them, and those tagged 2 moved as one body. The undoped stacks' and crystalline oxides' values were calculated beforehand in the DFT code, with the same PAW files. A threshold shift is the vacuum step of a blank, which is the same stack with a layer of HfO₂, less this stack's.", "check_against_measurements": "This method missed its check: for six elements, differences between mean shifts were 0.32 V off, where 0.25 was allowed and predicting no change gives 0.44. That supports a large change's direction, and not its size. The other quantities are unchecked. No measured shift was compared for Lu. Measured with Sr alone, in other stacks: the most negative of five caps of unknown dose (Kirsch et al., Applied Physics Letters, 2008), whose shifts were 0.25 to 0.6 V in size (Sivasubramani et al., VLSI Symposium 2007).", "limits": "There is no silicon channel, gate metal or fixed charge, and the layer was put at the interface by hand. The potentials have no explicit long-range electrostatics. PET-MAD's energies favour large dipoles more than r²SCAN's do, so it probably exaggerates differences between layers. The slab's free faces can set its gap. The melt's height is fixed by an assumed volume for each oxide, which the added thickness mostly repeats.", "note": "This is one small glass. Its step scatters from glass to glass by 0.6 to 1.2 V, depending on the layer, so only the mean of many is a prediction. A state's shares are as the DFT code divides it among the atoms, and another division would give other shares.", "zero_of_the_shifts": "The blank only adds HfO₂ to HfO₂, which should shift nothing, yet its vacuum step lies 0.26 ± 0.05 V from that of the stack with no layer, for an unknown cause. So the zero of these shifts is unsure by about that much, and those from the blank were mostly more negative than the measured ones.", "threshold_shift_of_all_cells_V": {"mean": -1.041, "standard_error": 0.085, "cells": 128, "mean_from_the_stack_with_no_layer": -0.776}, "r2SCAN": {"vacuum_step_hafnia_less_silica_eV": -0.447, "slab_gap_eV": 3.87, "highest_filled_state_shares": {"O": 0.82, "Si": 0.01, "Hf": 0.0, "Sr": 0.03, "Lu": 0.14}, "lowest_empty_state_shares": {"O": 0.56, "Si": 0.02, "Hf": 0.3, "Sr": 0.1, "Lu": 0.02}, "threshold_shift_V": -1.378, "largest_force_left_eV_per_angstrom": 0.876, "dopants": {"Lu": {"effective_coordination_number": 4.79, "oxygen_bond_angstrom": 2.161, "share_of_its_oxygens_on_Si": 0.45, "share_of_its_oxygens_on_Hf": 0.45}, "Sr": {"effective_coordination_number": 5.22, "oxygen_bond_angstrom": 2.493, "share_of_its_oxygens_on_Si": 0.54, "share_of_its_oxygens_on_Hf": 0.5}}, "Si_O_Si_bridges": 41, "oxygens_on_one_Si": 14, "O_O_bonds": 0}, "structure_from_the_learned_potentials": {"cell_angstrom": [10.5, 10.5, 29.0], "elements": "O Si O O O O O O Si Si O O O Si O O O Si O O Si O O O Si Si O Si Si Si Si O O O O O O Si Si O Si O Si O O O O O Si Si O O O Si O O O Si O O Si O Si O O Si Si O O O O O Hf O O O Hf O O O O O O O O O Hf O Hf O O O O O O O Hf O O O O O Hf O Hf O O O Hf O Hf Hf Hf O O O Hf O Hf Hf O O O Hf Hf O Hf O Hf O O Hf O O O Hf O Hf Hf Hf O Hf O O Sr O Sr Lu Lu Sr O Sr O O Sr O Sr O O O O", "tags": "11000011000111110101000110110001100010001001010111000100100101010110100021211122221122221212212211122111121222221212111121122122212211111212211111111111111111111", "positions_angstrom": [[8.52, 3.115, 11.594], [0.788, 1.112, 9.327], [7.84, 9.416, 5.674], [8.157, 5.403, 7.464], [1.144, 0.239, 5.921], [3.814, 4.537, 5.662], [6.519, 8.72, 10.173], [6.495, 0.909, 9.834], [5.002, 1.686, 6.196], [2.759, 5.348, 6.624], [5.724, 2.92, 5.451], [7.95, 8.688, 12.269], [4.758, 1.269, 14.771], [6.389, 8.591, 11.797], [7.993, 5.536, 12.383], [3.231, 1.037, 12.725], [7.448, 3.324, 8.972], [9.084, 4.683, 11.529], [1.737, 1.59, 8.043], [1.56, 0.199, 10.354], [8.158, 5.497, 5.836], [0.932, 2.723, 5.723], [3.029, 6.828, 6.043], [9.152, 5.034, 9.884], [9.297, 9.405, 11.722], [9.995, 9.21, 8.726], [9.854, 8.677, 10.302], [9.587, 1.87, 11.52], [6.322, 9.556, 6.24], [4.019, 7.942, 6.658], [8.679, 4.283, 8.514], [5.879, 7.13, 12.287], [0.079, 4.924, 12.044], [1.177, 5.092, 6.523], [6.14, 9.698, 7.858], [0.122, 8.522, 5.678], [10.301, 1.773, 12.95], [4.744, 5.787, 8.52], [5.435, 4.437, 5.905], [9.903, 0.354, 8.776], [6.505, 5.818, 13.001], [5.652, 0.36, 5.58], [0.051, 3.935, 6.301], [5.189, 3.049, 10.266], [9.838, 3.474, 7.696], [4.231, 10.02, 9.632], [8.956, 8.503, 7.714], [8.856, 0.439, 11.29], [1.249, 2.084, 16.227], [6.157, 2.335, 9.126], [4.578, 7.365, 8.095], [5.369, 8.294, 5.826], [9.338, 4.465, 5.347], [3.258, 0.812, 14.352], [8.583, 6.984, 5.436], [2.973, 9.179, 6.568], [0.132, 2.304, 10.304], [1.333, 9.26, 6.525], [5.412, 1.902, 7.742], [5.206, 5.636, 10.023], [9.041, 8.372, 6.092], [2.193, 1.98, 14.873], [1.845, 1.586, 6.423], [10.196, 9.491, 13.08], [5.596, 4.886, 7.467], [4.719, 4.444, 11.041], [5.782, 9.94, 9.394], [3.397, 1.702, 6.014], [10.24, 1.786, 15.734], [3.217, 5.222, 8.207], [0.969, 8.95, 8.081], [6.674, 5.241, 5.206], [6.616, 7.72, 23.367], [6.697, 2.642, 19.507], [0.073, 5.981, 23.741], [9.658, 8.033, 17.999], [8.25, 9.423, 17.896], [9.383, 2.391, 20.166], [2.514, 9.478, 23.788], [5.319, 9.469, 23.737], [2.833, 4.222, 21.964], [0.114, 4.233, 21.777], [4.376, 9.476, 20.106], [7.009, 7.815, 17.257], [2.515, 5.972, 23.782], [8.089, 0.723, 21.976], [6.615, 0.721, 23.364], [7.761, 9.474, 23.794], [0.198, 4.098, 19.661], [0.12, 0.724, 21.78], [1.516, 9.551, 19.58], [0.065, 2.485, 23.731], [2.839, 0.722, 21.973], [6.791, 9.454, 19.404], [5.37, 7.714, 21.779], [8.092, 7.727, 21.983], [9.428, 0.475, 14.449], [1.974, 4.663, 19.093], [2.63, 9.936, 14.916], [5.362, 4.219, 21.771], [2.509, 2.477, 23.783], [1.653, 1.081, 17.47], [5.479, 0.688, 19.538], [9.476, 9.461, 20.184], [2.909, 2.645, 18.446], [0.122, 7.738, 21.788], [1.748, 3.476, 16.879], [8.086, 4.228, 21.971], [3.953, 5.972, 22.254], [7.756, 2.474, 23.782], [9.204, 5.977, 22.267], [1.365, 4.226, 23.36], [0.311, 7.887, 19.626], [5.368, 0.716, 21.776], [9.486, 0.61, 18.217], [5.318, 5.965, 23.733], [3.147, 5.977, 18.016], [7.633, 1.083, 14.093], [5.653, 7.755, 19.653], [5.442, 7.228, 16.032], [5.314, 2.472, 23.73], [4.203, 1.028, 18.103], [1.709, 7.265, 18.304], [1.371, 7.727, 23.371], [1.366, 0.726, 23.365], [6.7, 5.915, 19.432], [3.955, 9.473, 22.259], [7.761, 5.97, 23.792], [9.199, 2.478, 22.257], [4.387, 4.196, 18.034], [0.071, 9.485, 23.752], [3.95, 2.473, 22.253], [4.197, 2.533, 20.166], [6.394, 6.026, 14.603], [5.22, 8.971, 15.412], [8.323, 2.215, 18.433], [3.501, 6.476, 16.023], [6.611, 4.222, 23.359], [0.36, 0.593, 19.693], [9.208, 9.478, 22.271], [2.84, 7.725, 21.976], [5.487, 4.324, 19.709], [1.418, 2.324, 19.791], [9.858, 5.968, 20.004], [8.48, 6.02, 17.773], [3.163, 4.517, 11.294], [1.921, 7.854, 14.176], [3.155, 9.818, 11.384], [6.369, 0.213, 15.61], [1.542, 6.275, 10.583], [4.556, 7.526, 18.013], [5.94, 1.599, 12.467], [5.599, 4.523, 12.426], [5.39, 9.737, 12.289], [2.937, 9.483, 17.557], [9.383, 3.845, 18.037], [1.762, 3.103, 12.665], [2.403, 7.932, 11.941], [6.938, 0.828, 17.634], [4.173, 6.017, 20.093], [8.5, 9.853, 15.894]]}, "structure_after_r2SCAN": {"cell_angstrom": [10.5, 10.5, 29.0], "elements": "O Si O O O O O O Si Si O O O Si O O O Si O O Si O O O Si Si O Si Si Si Si O O O O O O Si Si O Si O Si O O O O O Si Si O O O Si O O O Si O O Si O Si O O Si Si O O O O O Hf O O O Hf O O O O O O O O O Hf O Hf O O O O O O O Hf O O O O O Hf O Hf O O O Hf O Hf Hf Hf O O O Hf O Hf Hf O O O Hf Hf O Hf O Hf O O Hf O O O Hf O Hf Hf Hf O Hf O O Sr O Sr Lu Lu Sr O Sr O O Sr O Sr O O O O", "tags": "11000011000111110101000110110001100010001001010111000100100101010110100021211122221122221212212211122111121222221212111121122122212211111212211111111111111111111", "positions_angstrom": [[8.696, 3.145, 11.631], [0.796, 1.097, 9.31], [7.84, 9.416, 5.674], [8.157, 5.403, 7.464], [1.144, 0.239, 5.921], [3.814, 4.537, 5.662], [6.513, 8.675, 10.166], [6.58, 0.879, 9.81], [5.002, 1.686, 6.196], [2.759, 5.348, 6.624], [5.724, 2.92, 5.451], [8.0, 8.74, 12.242], [5.183, 1.134, 14.647], [6.462, 8.509, 11.786], [8.344, 5.676, 12.146], [3.642, 1.144, 12.55], [7.448, 3.324, 8.972], [9.356, 4.658, 11.426], [1.737, 1.59, 8.043], [1.545, 0.161, 10.334], [8.158, 5.497, 5.836], [0.932, 2.723, 5.723], [3.029, 6.828, 6.043], [9.3, 5.006, 9.807], [9.346, 9.449, 11.678], [9.995, 9.21, 8.726], [9.83, 8.69, 10.274], [9.743, 1.884, 11.549], [6.322, 9.556, 6.24], [4.019, 7.942, 6.658], [8.679, 4.283, 8.514], [6.078, 7.01, 12.364], [0.357, 4.803, 11.91], [1.177, 5.092, 6.523], [6.14, 9.698, 7.858], [0.122, 8.522, 5.678], [10.522, 1.762, 12.937], [4.744, 5.787, 8.52], [5.435, 4.437, 5.905], [9.903, 0.354, 8.776], [6.928, 5.706, 12.882], [5.652, 0.36, 5.58], [0.051, 3.935, 6.301], [5.219, 3.007, 10.248], [9.838, 3.474, 7.696], [4.272, 10.116, 9.621], [8.956, 8.503, 7.714], [8.898, 0.509, 11.308], [1.815, 1.763, 16.195], [6.181, 2.304, 9.118], [4.578, 7.365, 8.095], [5.369, 8.294, 5.826], [9.338, 4.465, 5.347], [3.721, 0.686, 14.129], [8.583, 6.984, 5.436], [2.973, 9.179, 6.568], [0.214, 2.309, 10.277], [1.333, 9.26, 6.525], [5.412, 1.902, 7.742], [5.287, 5.613, 9.995], [9.041, 8.372, 6.092], [2.554, 1.703, 14.742], [1.845, 1.586, 6.423], [10.328, 9.524, 12.934], [5.596, 4.886, 7.467], [4.936, 4.415, 11.066], [5.814, 9.932, 9.396], [3.397, 1.702, 6.014], [10.729, 1.562, 15.844], [3.217, 5.222, 8.207], [0.969, 8.95, 8.081], [6.674, 5.241, 5.206], [7.747, 7.3, 23.036], [7.825, 2.347, 19.227], [1.203, 5.561, 23.409], [10.632, 7.684, 17.668], [9.202, 9.072, 17.721], [10.519, 1.986, 19.816], [3.645, 9.057, 23.456], [6.45, 9.048, 23.406], [3.963, 3.802, 21.632], [1.244, 3.813, 21.446], [5.428, 9.099, 19.787], [7.892, 7.422, 17.254], [3.646, 5.551, 23.45], [9.219, 0.303, 21.645], [7.745, 0.3, 23.032], [8.891, 9.053, 23.462], [1.309, 3.691, 19.316], [1.25, 0.304, 21.449], [2.56, 9.107, 19.235], [1.195, 2.064, 23.4], [3.969, 0.302, 21.641], [7.864, 9.061, 19.285], [6.5, 7.294, 21.448], [9.222, 7.307, 21.652], [9.793, 0.346, 14.429], [3.154, 4.229, 18.963], [3.274, 9.683, 14.467], [6.493, 3.799, 21.44], [3.639, 2.056, 23.451], [2.488, 0.656, 17.219], [6.494, 0.261, 19.249], [10.548, 9.04, 19.871], [3.964, 2.221, 18.151], [1.252, 7.318, 21.456], [2.402, 3.098, 16.895], [9.216, 3.808, 21.639], [5.084, 5.551, 21.923], [8.886, 2.053, 23.451], [10.334, 5.557, 21.936], [2.496, 3.805, 23.029], [1.316, 7.466, 19.294], [6.499, 0.296, 21.445], [10.467, 0.17, 17.982], [6.448, 5.544, 23.401], [4.178, 5.575, 17.849], [7.993, 1.012, 14.202], [6.748, 7.343, 19.332], [6.361, 6.979, 15.976], [6.444, 2.052, 23.398], [5.247, 0.571, 17.635], [2.657, 6.773, 17.984], [2.501, 7.307, 23.039], [2.496, 0.306, 23.034], [7.76, 5.484, 19.085], [5.085, 9.052, 21.928], [8.891, 5.55, 23.46], [10.329, 2.057, 21.926], [5.4, 3.757, 17.708], [1.201, 9.065, 23.42], [5.08, 2.053, 21.922], [5.293, 2.048, 19.796], [7.072, 5.789, 14.447], [5.927, 8.709, 15.349], [9.412, 1.86, 18.133], [4.564, 6.065, 15.834], [7.741, 3.801, 23.028], [1.436, 0.176, 19.372], [10.338, 9.057, 21.94], [3.97, 7.305, 21.644], [6.57, 3.905, 19.376], [2.544, 1.884, 19.534], [10.938, 5.552, 19.674], [9.54, 5.646, 17.422], [3.439, 4.586, 11.557], [3.972, 7.567, 13.716], [3.191, 9.837, 11.343], [6.744, 0.171, 15.761], [1.802, 6.202, 10.532], [5.441, 7.239, 17.828], [6.304, 1.463, 12.462], [6.024, 4.431, 12.316], [5.389, 9.538, 12.349], [3.759, 9.038, 17.166], [10.383, 3.53, 17.789], [2.011, 3.03, 12.675], [2.779, 7.856, 11.664], [7.873, 0.448, 17.611], [5.275, 5.618, 19.772], [9.018, 9.567, 15.729]]}, "run_times": ["melt and quench of 2 cells with the learned potential PET-MAD, 64 runs (161 atoms): 2,335 to 5,266 s each on 4 vCPUs (AMD EPYC, Intel Xeon).", "r²SCAN relaxation, 128 runs (161 atoms): 110 to 1,275 s each on 16 vCPUs (AMD EPYC, Intel Xeon).", "HSE06 single point, 4 runs (161 atoms): 382 to 676 s each on 16 vCPUs (AMD EPYC)."]}